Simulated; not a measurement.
{"formula": "SrCaAgSi3", "space_group": "Fmmm", "property": "relaxed structure and formation energy", "method": {"name": "r²SCAN", "program": "dft", "known_error": "On alloys and other crystals with few anions or none in our tests, it missed measured formation enthalpies by 0.05 eV per atom and volumes by 1.5% on average. Its competing phases and elements may have used any of our builds. Put on one zero, their energies agreed within 0.13 meV per atom in nine of ten, but about one magnetic run in fifty ended in another state."}, "notes": ["A learned potential took the relaxation's first steps, and DFT finished it. No distortion of lower symmetry was looked for, except any that an order of spins or orbitals brings, so the crystal may be unstable against one.", "The hull is built from a list of measured and predicted phases of these elements, in the same method. Most of those were relaxed by a learned potential and then loosely by DFT, which in a few left the potential's cell as it was.", "In our tests the cohesive energies of 22 transition metals missed by 0.4 eV per atom on average, and a compound carries its elements' errors in proportion.", "The states at the Fermi level are averaged over about 0.1 eV.", "A label such as Si1 counts that element's sites, in the structure's order.", "The formation energy is relative to fcc Sr (ferromagnetic in r²SCAN, unlike the real metal; the moments lower that metal by about 8 meV per Sr atom), fcc Ca, fcc Ag and diamond Si.", "Our list of phases has no other structure of this formula, so none was compared."], "structure": {"cell": {"a": 8.383, "b": 9.024, "c": 14.443}, "sites": [["Sr", "8h", 0, 0.2491, 0], ["Ca", "8f", 0.25, 0.25, 0.25], ["Ag", "8i", 0, 0, 0.332], ["Si", "8i", 0, 0, 0.1628], ["Si", "16n", 0.2435, 0, 0.082]], "relaxed_in": "r²SCAN", "before_relaxation": {"source": "a calculated one from the Open Quantum Materials Database", "space_group": "Fmmm", "cell": {"a": 8.412, "b": 8.999, "c": 14.5}, "sites": [["Sr", "8h", 0, 0.248, 0], ["Ca", "8f", 0.25, 0.25, 0.25], ["Ag", "8i", 0, 0, 0.3321], ["Si", "8i", 0, 0, 0.1626], ["Si", "16n", 0.2437, 0, 0.0819]]}}, "values": {"formation_energy_eV_per_atom": -0.516, "energy_above_hull_meV_per_atom": 8, "cohesive_energy_eV_per_atom": 3.97, "band_gap_eV": 0.0, "states_at_fermi_level_per_eV_per_atom": 0.12, "unenhanced_sommerfeld_coefficient_mJ_per_K2_per_mol_of_atoms": 0.27, "density_g_per_cm3": 3.89, "volume_Å3_per_atom": 22.76, "magnetic_order": "none", "dimensions_of_bonding": 3, "is_polar": false, "nearest_neighbours_Å": {"Si–Si": 2.35, "Ag–Si": 2.44, "Sr–Si": 3.25, "Ca–Ag": 3.3}, "neighbours": {"Sr": "10 Si (2 at 3.25, 4 at 3.26 and 4 at 3.34 Å) and 2 Ag at 3.32 Å", "Ca": "4 Ag at 3.30 Å and 8 Si (4 at 3.31 and 4 at 3.33 Å)", "Ag": "3 Si (1 at 2.44 and 2 at 2.48 Å), 4 Ca at 3.30 Å and 2 Sr at 3.32 Å", "Si1": "2 Si at 2.35 Å, 1 Ag at 2.44 Å, 2 Sr at 3.25 Å and 4 Ca at 3.33 Å", "Si2": "2 Si at 2.35 and 2.37 Å, 1 Ag at 2.48 Å, 4 Sr (2 at 3.26 and 2 at 3.34 Å) and 2 Ca at 3.31 Å"}, "lowest_mixture_of_other_formulas": [{"formula": "Ca2AgSi3", "space_group": "Fmmm", "share_of_atoms": 0.5, "formation_energy_eV_per_atom": -0.516, "structure_is_from": "the Materials Project"}, {"formula": "Sr2AgSi3", "space_group": "Fmmm", "share_of_atoms": 0.5, "formation_energy_eV_per_atom": -0.532, "structure_is_by_analogy": true}], "energy_above_that_mixture_meV_per_atom": 8}, "notes_on_the_results": {"notes": ["No moments survive from a start with parallel spins.", "Its electrons could fill whole bands, but these overlap the next by at least 1.00 eV."]}, "run_times": {"relaxation_and_ground_state": ["The learned potential PET-MAD, first guess at the structure, which DFT may not use (12 atoms): 9 s on 4 vCPUs (AMD EPYC).", "r²SCAN single point, 3 runs (12 atoms): from 11 s (32 k-points, spin-polarised) to 18 s (128 k-points, spin-polarised, light settings) on 4 vCPUs (AMD EPYC), summing to 40 s.", "r²SCAN single point (12 atoms, 360 k-points): 11 s on 16 vCPUs (AMD EPYC).", "r²SCAN relaxation (12 atoms, 147 k-points, 5 steps): 13 s on 16 vCPUs (AMD EPYC).", "r²SCAN single point with band energies (12 atoms, 189 k-points, bands at 160 k-points): 15 s on 16 vCPUs (AMD EPYC).", "Together these used 14 vCPU-minutes."]}}